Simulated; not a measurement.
{"formula": "La8InBi5", "space_group": "I-4", "property": "electric field gradients and quadrupole couplings", "method": {"name": "r²SCAN+rVV10", "program": "dft", "known_error": "In our tests on 74 crystals, none a known magnet or with a U, 83 quadrupole couplings lay typically 10% from the measured ones, but small ones can be far off, and in four salts with nearly degenerate d orbitals Fe's Mössbauer splittings were mostly 1.6 to 3 times too large."}, "notes": ["The gradients are for atoms at rest. Vzz is the tensor's principal value of largest size. A coupling is the size of eQVzz/h, for the isotope's tabulated quadrupole moment Q (Stone, IAEA, INDC(NDS)-0833, 2021, and for Bi arXiv:2503.19488). A site's number counts its element's sites in the structure's order. The gradients are calculated with harder PAW data than usual, which can change the gradients at elements other than Bi by about a tenth.", "Spin–orbit coupling is left out, which can move the gradients at and beside In and Bi. In our tests it moved some heavy elements' by next to nothing, and Bi's in Bi₂Se₃ by over half.", "The gradients are those of the magnetic state, whose order, uneven filling of the orbitals or slight distortion can give a site a gradient or an asymmetry that the structure's symmetry forbids. Where it makes a site's atoms differ, the largest is given. An NQR line leaves out the hyperfine field of that order, which would split it."], "caution": "Some of these results are doubtful; see the notes after them.", "structure": {"cell": {"a": 9.833, "c": 9.887}, "sites": [["La", "8g", 0.0698, 0.3168, 0.9462], ["La", "8g", 0.0706, 0.1779, 0.3015], ["In", "2a", 0, 0, 0], ["Bi", "2c", 0, 0.5, 0.25], ["Bi", "8g", 0.1236, 0.25, 0.6238]], "relaxed_in": "r²SCAN+rVV10", "starting_structure": "a calculated one from the Alexandria database"}, "values": {"sites": {"La1": {"Vzz_1e21_V_per_m2": -3.92, "asymmetry": 0.26, "isotope": "139La", "quadrupole_coupling_size_MHz": 19.5, "highest_NQR_line_MHz": 4.15}, "La2": {"Vzz_1e21_V_per_m2": -5.38, "asymmetry": 0.52, "isotope": "139La", "quadrupole_coupling_size_MHz": 26.8, "highest_NQR_line_MHz": 5.58}, "In": {"Vzz_1e21_V_per_m2": 0.59, "asymmetry": 0.0, "isotope": "115In", "quadrupole_coupling_size_MHz": 11.1, "highest_NQR_line_MHz": 1.84}, "Bi1": {"Vzz_1e21_V_per_m2": 15.3, "asymmetry": 0.0, "Vzz_axis": "along c", "isotope": "209Bi", "quadrupole_coupling_size_MHz": 156, "highest_NQR_line_MHz": 26.0}, "Bi2": {"Vzz_1e21_V_per_m2": 16.1, "asymmetry": 0.28, "Vzz_axis": "at right angles to c", "isotope": "209Bi", "quadrupole_coupling_size_MHz": 164, "highest_NQR_line_MHz": 27.2}}}, "ground_state": {"method": "r²SCAN+rVV10", "program": "dft", "energy_above_hull_meV_per_atom": 20, "magnetic_order": "ferromagnetic"}, "notes_on_the_results": {"notes": ["By Löwdin's projections, Bi1's p orbital along the axis of Vzz holds 1.26 electrons, and the two across it 1.26 each on average; Bi2's p orbital along the axis of Vzz holds 1.24 electrons, and the two across it 1.26 each on average. These counts move charge from anions to cations, so they compare only between sites with like neighbours, and to about 0.03 electron. In our tests an imbalance of under 0.2 electron followed the gradient poorly.", "At La1, La2 and In, a coarser mesh of k-points may change the gradient by up to a quarter, or by 0.04 × 10²¹ V/m² where it is small.", "The remaining notes are on the crystal's structure and ground state.", "DFT often gives a metal weak moments that the real one lacks, so this one's may not be real."]}, "run_times": {"this_property": ["r²SCAN+rVV10 single point with electric field gradients, 2 runs (14 atoms, spin-polarised, 800 eV cutoff): 3.7 min (192 k-points) and 12 min (500 k-points) on 16 vCPUs (AMD EPYC).", "r²SCAN+rVV10 single point (14 atoms, 192 k-points, spin-polarised): 2.1 min on 16 vCPUs (AMD EPYC).", "Together these used 4.9 vCPU-hours."]}}